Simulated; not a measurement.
{"formula": "UO2F2", "space_group": "R-3m", "property": "infrared spectrum", "method": {"name": "r²SCAN+rVV10, from the harmonic vibrations at Γ and the Born charges, with the response to a field in r²SCAN", "program": "dft", "known_error": "In our tests of r²SCAN on 200 measured infrared and Raman lines of 41 crystals, half of the frequencies were within 1.6% and nine in ten within 7%, soft ones worst, but no intensity was compared with a measurement."}, "notes": ["By symmetry, the optical modes are 2A1g + 2Eg, seen in Raman spectra alone; and 2A2u + 2Eu, seen in infrared spectra alone.", "Only a few kinds of bond are examined in naming a mode's motion, so it may also stretch others.", "The lines are at their harmonic, transverse frequencies. Stability away from Γ wasn't calculated. Intensities are areas, averaged over directions and for a mole of the formula as it's written. A relative one has the largest as 100, and is null where symmetry forbids the line. Brackets give the direction of the field that is absorbed. Only the main shares of the kinetic energy are given.", "In our test on UO₂F₂, two programs' U–O stretches differed by 5 to 7%.", "The values leave out spin–orbit coupling.", "The remaining notes are on the crystal's structure and ground state.", "Where empty 5f levels set the gap, that in r²SCAN+rVV10 can be far narrower than a hybrid functional's, and we haven't tested it against measurement.", "With spin–orbit coupling a gap in r²SCAN+rVV10 is usually too narrow, so it needn't be nearer the real one than the gap without."], "caution": "Some of these results are doubtful; see the notes after them.", "values": {"infrared_active_lines": 4, "strongest_line_cm-1": 246, "its_intensity_km_per_mol": 821, "total_intensity_km_per_mol": 1755, "highest_polar_longitudinal_frequency_cm-1": 1054, "lines": [{"frequency_cm-1": 90, "symmetry": "A1g", "relative_intensity": null, "raman_active": true, "kinetic_energy": "F 100%"}, {"frequency_cm-1": 197, "symmetry": "Eg", "relative_intensity": null, "raman_active": true, "kinetic_energy": "O 100%", "motion": "turns UO₂ groups"}, {"frequency_cm-1": 212, "symmetry": "A2u (∥ c)", "relative_intensity": 1, "raman_active": false, "kinetic_energy": "F 88%"}, {"frequency_cm-1": 219, "symmetry": "Eu (⊥ c)", "relative_intensity": 20, "raman_active": false, "kinetic_energy": "O 88%", "motion": "bends UO₂ groups"}, {"frequency_cm-1": 246, "symmetry": "Eu (⊥ c)", "relative_intensity": 100, "raman_active": false, "kinetic_energy": "F 88%", "motion": "stretches U–F"}, {"frequency_cm-1": 441, "symmetry": "Eg", "relative_intensity": null, "raman_active": true, "kinetic_energy": "F 100%", "motion": "stretches U–F"}, {"frequency_cm-1": 938, "symmetry": "A1g", "relative_intensity": null, "raman_active": true, "kinetic_energy": "O 100%", "motion": "stretches U–O symmetrically"}, {"frequency_cm-1": 968, "symmetry": "A2u (∥ c)", "relative_intensity": 93, "raman_active": false, "kinetic_energy": "O 88%", "motion": "stretches U–O antisymmetrically"}]}, "structure": {"cell": {"a": 4.208, "c": 14.994}, "sites": [["U", "3a", 0, 0, 0], ["O", "6c", 0, 0, 0.1166], ["F", "6c", 0, 0, 0.3361]], "relaxed_in": "r²SCAN+rVV10", "starting_structure": "a calculated one from the Materials Project"}, "ground_state": {"method": "r²SCAN+rVV10", "program": "dft", "energy_above_hull_meV_per_atom": 0, "magnetic_order": "none"}, "notes_on_the_results": {"notes": ["The second strongest line, at 968 cm⁻¹, is 93% as strong as the strongest, so a small error could make them change places.", "The Born charges, as means over directions and each element's atoms, are 4.98 for U, −1.12 for O and −1.37 for F. A line's dipole needn't follow from the mean Born charges, since their principal values run from −2.29 to −0.53 for O and from −1.88 to −0.36 for F.", "The remaining notes are on the crystal's structure and ground state.", "Learned potentials relaxed some other structures of this formula and put them higher, and DFT didn't calculate them, so one may still be lower."]}, "run_times": {"this_property": ["r²SCAN+rVV10 finite-difference Γ-point phonons with their ground state (5 atoms, 196 k-points): 54 s on 16 vCPUs (AMD EPYC).", "r²SCAN DFPT permittivity and Born charges with their ground state (5 atoms, 196 k-points): 33 s on 4 vCPUs (AMD EPYC).", "Together these used 17 vCPU-minutes."]}}